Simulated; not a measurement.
{"formula": "Cs2CeAc2S6", "space_group": "C2/m", "property": "refractive index and optical absorption", "method": {"name": "r²SCAN+rVV10 by independent particles, moved to HSE06's gap, without excitons, local fields, phonons or spin–orbit coupling", "program": "dft", "known_error": "In our tests on 54 crystals with direct gaps over 1.2 eV, it missed the refractive index measured below the gap by 3% on average, while Abbe numbers were about a quarter too high, and absorption near the edge was often only half the measured."}, "notes": ["r²SCAN+rVV10 misplaces the f levels of Ce, so the transitions from or to them are unreliable.", "The onsets share the error of HSE06's gap. In our three tests on gaps that end in an empty f level, HSE06 without spin–orbit coupling lay 0 to 1.1 eV above the measured optical gap.", "Coordinates of k are in the reciprocal axes of the conventional cell.", "The remaining notes are on the crystal's structure and ground state.", "r²SCAN leaves the 4f electron of trivalent Ce at the Fermi level, which can make an insulator a metal. A partly filled 4f shell has several states in r²SCAN, and a calculation can end in one that is up to 0.1 eV per atom above the lowest.", "The gap in r²SCAN+rVV10 is typically 20 to 30% too narrow, by our tests."], "caution": "Some of these results are doubtful; see the notes after them.", "structure": {"cell": {"a": 7.529, "b": 12.894, "c": 8.492, "beta": 107.24}, "sites": [["Cs", "4g", 0, 0.1705, 0], ["Ce", "2c", 0, 0, 0.5], ["Ac", "4h", 0, 0.3346, 0.5], ["S", "4i", 0.2433, 0, 0.3157], ["S", "8j", 0.2162, 0.1567, 0.6835]], "relaxed_in": "r²SCAN+rVV10", "starting_structure": "a calculated one from the Alexandria database"}, "values": {"refractive_index_at_long_wavelengths": 2.08, "electronic_permittivity": 4.33, "refractive_index_at_589_nm": 2.22, "refractive_index_at_589_nm_by_polarisation": {"perpendicular to the ab plane": 2.07, "along a": 2.28, "along b": 2.29}, "birefringence_at_long_wavelengths": 0.149, "birefringence_at_589_nm": 0.22, "abbe_number": null, "onset_of_direct_absorption_at_1_per_μm_eV": 2.7, "onset_above_band_gap_eV": 0.17, "onset_of_direct_absorption_at_10_per_μm_eV": 2.81, "direct_absorption_at_589_nm_per_μm": 0, "efficiency_of_an_ideal_solar_cell_0.5_μm_thick_by_direct_absorption_percent": 8.3}, "ground_state": {"method": "r²SCAN+rVV10", "program": "dft", "energy_above_hull_meV_per_atom": 63, "magnetic_order": "none"}, "notes_on_the_results": {"notes": ["Every transition is moved up by 1.10 eV, which makes the least direct gap 2.54 eV, as in HSE06. That is also its band gap, to within 0.02 eV.", "The transition across r²SCAN+rVV10's least direct gap, at the zone-boundary point k = (0, 1, 0), is forbidden or nearly so: its Kane energy 2|p|²/m is under 0.01 eV. The first transition at that point whose mean Kane energy is 1 eV or more lies 2.01 eV higher.", "Some polarisation reaches 1 per μm at 2.68 eV, and at 2.79 eV all of them do, a spread of 0.10 eV. The first polarisation lies nearly perpendicular to the bc plane and the last nearly perpendicular to the ab plane, 83° apart.", "Up to 10 eV, the mean ε₂, smoothed by 0.1 eV, has peaks of 2.0 at 3.1 eV, 3.0 at 4.7 eV and 5.9 at 8.1 eV.", "The mean index rises by 0.1840 from 656 to 486 nm, for an Abbe number of 6.6, which doesn't count, since the crystal absorbs at or near those wavelengths.", "Sunlight (AM1.5G) offers 5.8 mA/cm² above the band gap of 2.53 eV, of which a film 500 nm thick on a mirror, with no reflection at its front, absorbs 4.1. With only the radiative loss of a perfect absorber with that gap, a film's efficiency would be 8.3%.", "Spin–orbit coupling, which is left out, narrows the least direct gap by 0.13 eV, and may move the onsets by as much.", "The remaining notes are on the crystal's structure and ground state.", "Its Ce comes out tetravalent, with no moment, which is doubtful in a compound without N, O, F or Cl: in our tests Ce was trivalent in all 30 such compounds that had a gap and a measured structure, though most of their formulas ask for that. So the real crystal, if it exists, may have moments on Ce, and then a narrower gap or none, whatever the method's usual error."]}, "run_times": {"this_property": ["HSE06 single point with band energies (11 atoms, 45 k-points, bands at 6 k-points): 7.6 min on 32 vCPUs (Intel Xeon).", "r²SCAN+rVV10 single point with independent-particle optics, 2 runs (11 atoms, 48 k-points): 92 s (1 k-point for the optics, 55 empty bands) and 17 min (103 empty bands, k·p interpolation between the k-points) on 4 vCPUs (Intel Xeon).", "Together these used 5.3 vCPU-hours."]}}